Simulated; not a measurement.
{"formula": "Ag2CrTi2S6", "space_group": "C2/m", "property": "magnetocrystalline anisotropy and orbital moments", "method": {"name": "r²SCAN with spin–orbit coupling, by second variation with a local stand-in for r²SCAN's exchange–correlation kernel in the spins' response", "program": "dft", "known_error": "Our tests hardly cover such a crystal, and so don't give its error."}, "notes": ["Orbital moments are means over a site's atoms, within atomic spheres, in second variation, and positive where parallel to the atom's spin.", "The finest k-mesh has 288 points, with 228 empty bands and a smearing of 0.05 eV.", "The anisotropy is for 0 K, and includes the dipolar energy. We haven't tested the orbital moments against measurements.", "The remaining notes are on the crystal's structure and ground state.", "r²SCAN can choose the wrong magnetic order, or give one to a crystal that really has none."], "caution": "Some of these results are doubtful; see the notes after them.", "structure": {"cell": {"a": 5.996, "b": 10.659, "c": 8.139, "beta": 125.48}, "sites": [["Ag", "4g", 0, 0.1456, 0], ["Cr", "2c", 0, 0, 0.5], ["Ti", "4h", 0, 0.3506, 0.5], ["S", "4i", 0.498, 0, 0.72], ["S", "8j", 0.0005, 0.1652, 0.3007]], "relaxed_in": "r²SCAN", "starting_structure": "a calculated one from the Alexandria database"}, "values": {"anisotropy_constant_MJ_per_m3": 0.0025, "anisotropy_energy_meV_per_magnetic_atom": 0.0033, "easy_axis": "b", "hard_axis": "[−0.11 0 1]", "direction_is_clear_of_the_known_error": false, "orbital_moments_μB": {"spins along b": {"Cr": -0.02, "Ti": -0.008}, "spins along [1 0 0.47]": {"Cr": -0.022, "Ti": -0.006}}}, "ground_state": {"method": "r²SCAN", "program": "dft", "energy_above_hull_meV_per_atom": 39, "magnetic_order": "antiferromagnetic"}, "notes_on_the_results": {"notes": ["In the calculated order, spins are parallel out to 6.00 Å, and opposed in all of the Cr–Cr pairs at 6.11 Å and in all at 6.75 Å. The real crystal's pattern can be another.", "These values may be far off, even in sign, since it is an insulator whose Ti has 0 of one spin's d orbitals, and none of the other's, over 80% full.", "Spin–orbit coupling is added to the collinear state by second variation. In r²SCAN the spin moments within atomic spheres are Cr ±2.67, Ti ±0.37 μB. The magnetic atoms are taken to be those of Cr. Without spin–orbit coupling, and on a rough k-mesh, the gap is about 0.3 eV.", "The easiest direction comes out as b. Spins along [1 0 0.47] cost 0.0033 meV per magnetic atom more, and along [−0.11 0 1], the hardest, 0.0704. The barrier between the first two is K = 0.0025 MJ/m³, to within about 0.0003 from the k-points and their smearing. K is less than semilocal functionals usually miss by in an insulator, so which direction is easier isn't settled.", "In meV per magnetic atom, the energy along [1 0 0.47] less that along b is made of −0.0031 from spin–orbit coupling in second variation and +0.0064 from the dipolar fields of every atom's moment, an anion's too (without a sample's shape). Half the change in each element's spin–orbit energy is Ag +0.0091, Cr −0.0043, Ti −0.0045, S −0.0036. That splits what two elements cause together equally between them, and would add up to the first part if second order were exact.", "The elements' parts nearly cancel, so second variation may be far off a self-consistent result.", "The remaining notes are on the crystal's structure and ground state.", "The crystal's relaxation moved far from the starting structure.", "Calculated moments can open a gap as narrow as this crystal's in one that is really a metal, as r²SCAN's do in TaSe₂, though a real gap may also be wider."]}, "run_times": {"this_property": ["r²SCAN single point with force-theorem magnetic anisotropy, 2 runs (22 atoms, 36 k-points, spin-polarised): 66 s and 4.2 min (288-point k-mesh for the non-self-consistent bands) on 16 vCPUs (AMD EPYC).", "pymatgen, Ewald sums of magnetic dipoles: 2 s on 4 vCPUs (AMD EPYC).", "Together these used 84 vCPU-minutes."]}}